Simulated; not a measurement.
{"formula": "CsLiHgS2", "space_group": "Cmme", "property": "point defect", "of": {"defect": "Hg on Cs's site"}, "method": {"name": "r²SCAN+rVV10 supercell at one k-point, searched from several starting structures in PBEsol, corrected for its size, and set against HSE06's band edges", "program": "VASP 6.6.1, with our DFT code for the band edges and the permittivity, and pydefect 0.10.1 for the correction"}, "notes": ["Charges from +1 to −1 were calculated, in a supercell of 50 atoms whose images lie 9.9 Å apart. There, at one mean-value k-point, away from Γ, VASP relaxed twelve defect structures with PBEsol, and then, with r²SCAN+rVV10, the best at each charge that the defect held. A relaxation stops, often at its first step in the second functional, once it is predicted to gain under 4 meV more in the first or 8 meV in the second, and that gain is counted. One that runs out of steps may have up to 50 meV left. The size correction (after Kumagai and Oba) uses a static permittivity of 7.2 to 9.1 by axis.", "The remaining notes are on the crystal's structure and ground state.", "The gap in r²SCAN+rVV10 is typically 20 to 30% too narrow, by our tests.", "With spin–orbit coupling a gap in r²SCAN+rVV10 is usually too narrow, so it needn't be nearer the real one than the gap without."], "caution": "Some of these results are doubtful; see the notes after them.", "structure": {"cell": {"a": 6.146, "b": 14.265, "c": 6.137}, "sites": [["Cs", "4g", 0, 0.25, 0.26], ["Li", "4a", 0.25, 0, 0], ["Hg", "4d", 0, 0, 0.5], ["S", "8m", 0, 0.1057, 0.7886]], "relaxed_in": "r²SCAN+rVV10", "starting_structure": "a guess, made by putting other elements into another crystal's structure, and relaxing or resizing it with learned potentials"}, "values": {"host_band_gap_eV": 3.49, "stable_charges": [1, -1], "transition_levels": [{"charges": "+1/-1", "above_valence_band_eV": 1.1, "below_conduction_band_eV": 2.39}], "formation_energy_with_fermi_level_at_valence_band_top_eV": {"+1": 0.37, "0": 1.72, "-1": 2.56}, "formation_energy_with_fermi_level_in_mid_gap_eV": 0.82, "growth_for_these_energies": {"favours_the_defect": "most", "chemical_potentials_from_elements_at_0_K_eV": {"Hg": 0.0, "Cs": -2.24}, "in_equilibrium_with": ["elemental Hg", "solid Li₂S from the Materials Project", "solid Cs₂Hg₃S₄ from the Materials Project"]}, "opposite_growth": {"chemical_potentials_from_elements_at_0_K_eV": {"Hg": -0.54, "Cs": -1.94}, "in_equilibrium_with": ["solid Li₂S from the Materials Project", "solid Cs₂HgS₂ (structure by analogy)", "solid Cs₂S₃ from the Materials Project"], "adds_to_formation_energy_eV": 0.84}, "capture_of_a_carrier": {"charge_before": 1, "captures": "electron", "zero_phonon_line_eV": 2.14, "relaxation_energy_eV": 1.38, "mean_phonon_energy_meV": 17, "huang_rhys_factor": 79.1, "classical_barrier_to_nonradiative_capture_eV": 0.1, "emission_peak_if_radiative_eV": 0.76, "emission_width_at_300_K_eV": 0.64}}, "ground_state": {"method": "r²SCAN+rVV10", "program": "our DFT code", "energy_above_hull_meV_per_atom": 0, "magnetic_order": "none"}, "notes_on_the_results": {"notes": ["Aligned by the mean electrostatic potential, HSE06's valence-band top lies 0.43 eV below r²SCAN+rVV10's, and its conduction-band bottom 0.18 eV above r²SCAN+rVV10's, whose gap is 2.88 eV with the supercell's settings. These values leave out spin–orbit coupling, which narrows the ground state's gap by 0.20 eV. Unless it is said below, a deep level stays put while those edges move, so its depth changes by that edge's shift.", "The level (+1/−1) takes more than one electron at once (negative U), and there the charge 0 lies 0.26 eV higher.", "At a charge of +1, it has 4 S at 2.44 to 3.36 Å, 2 Cs at 3.42 to 4.37 Å, 2 Hg at 3.59 to 3.63 Å and 1 Li at 4.24 Å, where Cs had 8 S at 3.55 to 3.84 Å, 2 Hg at 3.86 Å, 4 Li at 4.20 Å and 2 Cs at 4.26 Å (of which 3 Li are now 4.67 to 4.94 Å away and 4 S are now 4.57 to 4.91 Å away), and lies 1.5 Å off the site, and 2 S atoms have moved 0.7 to 0.8 Å towards the defect's site. At a charge of −1, it has 8 S at 3.43 to 4.05 Å, 2 Hg at 3.73 to 3.79 Å, 3 Cs at 4.01 to 4.17 Å and 4 Li at 4.07 to 4.13 Å, where Cs had 8 S at 3.55 to 3.84 Å, 2 Hg at 3.86 Å, 4 Li at 4.20 Å and 2 Cs at 4.26 Å.", "At a charge of +1 the defect can capture an electron from the conduction-band bottom, which frees 2.14 eV. The atoms then move, by 17.1 amu^½ Å in mass-weighted distance, and give 1.38 eV to phonons, so the emission peaks at 0.76 eV. Of that relaxation, 0.17 eV is the correction for the cell's size, mostly for the ions' polarisation beyond it. The motion and its forces are only those within the cell. By the forces that set off that motion, the phonons' mean energy is 17 meV, and so the Huang–Rhys factor is 79. That makes the band 0.37 eV wide at half its height in the cold, and 0.64 eV at 300 K. The two states' parabolas cross 0.10 eV up, which is the classical barrier to capture without light. Any error in HSE06's gap passes into these energies. This capture is at the level (+1/0), 1.35 eV above the valence-band top and 2.14 eV below the conduction-band bottom. That isn't among the levels above, since the state at a charge of 0 misses being stable by 0.26 eV where it comes nearest. In that state, with one unpaired electron and 74% of the atoms' spin on one Hg and two S, it has 4 S at 2.89 to 3.75 Å, 1 Cs at 3.66 Å, 2 Hg at 3.74 to 3.81 Å and 2 Li at 3.97 to 4.05 Å, where Cs had 8 S at 3.55 to 3.84 Å, 2 Hg at 3.86 Å, 4 Li at 4.20 Å and 2 Cs at 4.26 Å (of which 1 Cs is now 4.55 Å away, 2 Li are now 4.62 to 4.69 Å away and 4 S are now 3.83 to 4.60 Å away), and lies 0.9 Å off the site. Stiff modes rule the phonons' mean energy, so the Huang–Rhys factor is a lower bound. The electron is taken from its band's edge, though by this method it first traps itself in this crystal, by 0.42 eV, which would lower the zero-phonon line by as much. In our tests in GaN, this method's emission peaks were 0.15 to 0.9 eV too low.", "With the Fermi level less than 0.93 eV below the conduction-band bottom its energy is below zero, so it would form until it had pushed the Fermi level back.", "Only the nearest neighbours are listed, so longer bonds may be left out. HSE06 often makes so wide a gap too narrow, by a few tenths of an eV or, in the widest, by over 2 eV, so levels may lie further from one edge or both than is given, and one just inside the true gap may be missed. The edges' error also passes into the formation energies of charged states, and of those with a shallow or localised carrier.", "The remaining notes are on the crystal's structure and ground state.", "Learned potentials relaxed some other structures of this formula and put them higher, and DFT didn't calculate them, so one may still be lower."], "on_the_method": {"known_error": "This sort of defect wasn't checked systematically, but donors' levels deeper than 0.1 eV were 0.4 eV from measured ones on average, and anion vacancies' 0.6 eV; formation energies were 0.5 eV off for Schottky and Frenkel pairs, nearly all in halides, and a like calculation of neutral oxygen vacancies was 0.8 eV off."}}, "run_times": {"this_property": ["Our DFT code, r²SCAN single point, 2 runs (10 atoms): 8 s (36 k-points) and 15 s (144 k-points) on 4 vCPUs (Intel Xeon).", "Our DFT code, r²SCAN single point with band energies, 4 runs (10 atoms): from 5 s (90 k-points, bands at 4 k-points) to 22 s (36 k-points, bands at 64 k-points) on 4 vCPUs, summing to 54 s.", "Our DFT code, HSE06 single point with band energies (10 atoms, 36 k-points, bands at 4 k-points): 46 s on 16 vCPUs (AMD EPYC).", "Our DFT code, r²SCAN DFPT Γ-point phonons, permittivity and Born charges with their ground state (10 atoms, 36 k-points, further k-points of its own for the field's response): 15 s on 16 vCPUs (AMD EPYC).", "pydefect, finite-size charge corrections, 12 runs: 1 to 3 s each on 4 vCPUs (AMD EPYC), summing to 23 s.", "Its runs, timed or not, include those on the perfect crystal, and any on an element, but not those behind its hull of competing phases."]}}